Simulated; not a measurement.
{"formula": "BaSrMnWO6", "space_group": "F-43m", "property": "band gap", "method": {"name": "HSE06, without phonons or spin–orbit coupling, but for the values that name the coupling", "program": "dft", "known_error": "In our tests on 44 magnetic insulators of 3d metals, HSE06 missed the measured gap, mostly an edge of absorption, by 0.7 eV on average, and was usually too wide."}, "notes": ["Whether the gap is direct is judged in the zone of the magnetic cell, which is twice as large as the crystal's primitive cell and folds its bands.", "Excitations within a partly filled d shell can absorb light far below this gap.", "That is with the moments along c, and is only an estimate, since a magnet's band edges may be other states in the two methods.", "The remaining notes are on the crystal's structure and ground state.", "r²SCAN+U can choose the wrong magnetic order, or give one to a crystal that really has none."], "structure": {"cell": {"a": 8.142}, "sites": [["Ba", "4a", 0, 0, 0], ["Sr", "4b", 0.5, 0.5, 0.5], ["Mn", "4c", 0.25, 0.25, 0.25], ["W", "4d", 0.75, 0.75, 0.75], ["O", "24g", 0.5141, 0.25, 0.25]], "relaxed_in": "r²SCAN+U (U = 1.7 eV on Mn and 3 eV on W)", "starting_structure": "a calculated one from the Materials Project"}, "values": {"band_gap_eV": 3.03, "gap_type": "direct", "least_direct_gap_eV": 3.03, "band_gap_with_spin_orbit_eV": 3.0, "sizes_of_the_largest_moments_within_atomic_spheres_μB": {"Mn": 4.21}}, "ground_state": {"method": "r²SCAN+U", "program": "dft", "energy_above_hull_meV_per_atom": 19, "band_gap_eV": 2.18, "band_gap_with_spin_orbit_eV": 2.15, "magnetic_order": "antiferromagnetic"}, "notes_on_the_results": {"notes": ["The gap with spin–orbit coupling is HSE06's, less the 0.03 eV that the coupling takes from the gap in r²SCAN+U on this structure."]}, "run_times": {"this_property": ["HSE06 single point (20 atoms, 32 k-points, spin-polarised): 78 s on 16 vCPUs (AMD EPYC)."]}}